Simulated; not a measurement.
{"formula": "MoCu5", "space_group": "P4/mmm", "property": "Bader charges", "method": {"name": "r²SCAN, with Bader's analysis of the density", "program": "our DFT code", "known_error": "In our tests on over 100 crystals, our DFT code's and VASP's mean charges of an element differed by 0.01 e in the median, and by about 0.3 e at most, in perchlorates, where our DFT code's match a calculation with all the electrons."}, "notes": ["Sites are numbered by element in the order of the structure's list, and are given only where an element's atoms differ by 0.05 e or more.", "A Bader charge is not an oxidation state: in a salt it's usually smaller, and in an alloy it also counts how the atoms share the space.", "Our own script averages the atoms' charges, and gives any maximum of the density on a bond between two like atoms of a non-metal or metalloid to those atoms.", "Electrons between the atoms, as in an electride, count as an atom's unless the density has a maximum there."], "structure": {"cell": {"a": 2.553, "c": 11.2}, "sites": [["Mo", "1a", 0, 0, 0], ["Cu", "1d", 0.5, 0.5, 0.5], ["Cu", "2g", 0, 0, 0.3425], ["Cu", "2h", 0.5, 0.5, 0.1832]], "relaxed_in": "r²SCAN", "starting_structure": "a calculated one from the Alexandria database"}, "values": {"mean_charges_e": {"Mo": 0.3, "Cu": -0.06}, "charges_of_unlike_sites_e": {"Cu1": 0.0, "Cu2": -0.01, "Cu3": -0.14}, "mean_basin_volumes_Å3": {"Mo": 14.5, "Cu": 11.7}}, "ground_state": {"method": "r²SCAN", "program": "our DFT code", "energy_above_hull_meV_per_atom": 92, "magnetic_order": "none"}, "run_times": {"this_property": ["Our DFT code, r²SCAN single point with Bader charges (6 atoms, 1,176 k-points): 29 s on 4 vCPUs (Intel Xeon)."]}}